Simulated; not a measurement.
{"formula": "AgGaP2Se6", "space_group": "P-31c", "property": "self-trapping of a carrier as a small polaron", "of": {"carrier": "electron"}, "method": {"name": "r²SCAN+rVV10 supercell at one k-point, searched from several distortions in PBEsol, with the carrier's self-interaction avoided by taking its energy from an orbital of the distorted, neutral cell and its forces from a run with a twentieth of it", "program": "VASP 6.6.1, with our DFT code for the permittivities", "known_error": "In 34 cases in oxides and halides, of which only three were free holes, it agreed with measurement on whether a carrier traps itself."}, "notes": ["A starting distortion around a single atom was calculated for Ga, and for no other element.", "The remaining notes are on the crystal's structure and ground state.", "A real form can lie above another if it is made at high pressure or temperature. DFT can also misrank two forms, as r²SCAN puts rutile above anatase, and hcp Co above bcc.", "r²SCAN+rVV10 puts Cu's and Ag's filled d levels too high, so such a compound's gap is typically 0.6 to 1.1 eV too narrow, and can close."], "caution": "The crystal's structure or ground state is in some doubt; see the notes after the results.", "structure": {"cell": {"a": 6.372, "c": 13.404}, "sites": [["Ag", "2c", "1/3", "2/3", 0.25], ["Ga", "2a", 0, 0, 0.25], ["P", "4f", "1/3", "2/3", 0.6665], ["Se", "12i", 0.0171, 0.32, 0.6222]], "relaxed_in": "r²SCAN+rVV10", "starting_structure": "a measured one from the Crystallography Open Database"}, "values": {"trapping_energy_eV": 0.0}, "ground_state": {"method": "r²SCAN+rVV10", "program": "our DFT code", "energy_above_hull_meV_per_atom": 6, "magnetic_order": "none"}, "notes_on_the_results": {"notes": ["The supercell has 60 atoms, and its images lie 11.0 Å apart. In that cell, at one mean-value k-point, away from Γ, VASP relaxed two starting distortions with PBEsol, in which none bound the electron, and then the likeliest of them with r²SCAN+rVV10. In r²SCAN+rVV10, at that k-point, the undistorted cell's lowest empty orbital is 60% on Se, 33% on Ga and 5% on P, counting only what lies within spheres about the atoms, which would miss much of it if it is s-like.", "No self-trapped electron was found. From the likeliest starting structure it spread too far to count as localised in both functionals, even when the forces that it exerts on the atoms were artificially increased. So the trapping energy is given as 0. A large polaron, wider than the cell, isn't ruled out.", "The remaining notes are on the crystal's structure and ground state.", "The crystal lies 6 meV per atom above another structure of this formula, a measured one (COD 1509346) in space group Pbca."]}, "run_times": {"this_property": ["Our DFT code, r²SCAN single point, 2 runs (20 atoms): 14 s (32 k-points) and 25 s (108 k-points) on 4 vCPUs (AMD EPYC).", "Our DFT code, r²SCAN single point with band energies, 3 runs (20 atoms, 75 k-points): from 13 s (bands at 33 k-points) to 18 s (bands at 54 k-points) on 16 vCPUs (AMD EPYC), summing to 44 s.", "Our DFT code, r²SCAN DFPT Γ-point phonons, permittivity and Born charges with their ground state (20 atoms, 75 k-points, 147-point k-mesh for the density and further k-points of its own for the field's response): 2.8 min on 16 vCPUs (AMD EPYC).", "pydefect, finite-size charge corrections: 2 s on 4 vCPUs (Intel Xeon)."]}}